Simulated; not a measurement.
{"formula": "AgPd(IO3)3", "space_group": "P-1", "property": "the gap in a hybrid whose share of exact exchange follows the crystal's screening", "method": {"name": "a dielectric-dependent hybrid, starting from the crystal as relaxed in r²SCAN", "program": "dft", "run_in": "DD-r²SCANH with spin–orbit coupling", "in_general": "DD-r²SCANH is r²SCAN with a share 1/ε∞ of exact exchange at every range. Elements beyond Ni bring spin–orbit coupling, except beside some lanthanides. Zero-point motion, narrowing wide gaps by up to 1 eV, is omitted. Allowing for both, over 39 solids (Riemelmoser et al., 2026, Nat. Commun. 17, 8323) its mean error was 0.1 eV for gaps under 4.5 eV and 0.4 above. HSE06 rivals it only below 2 eV. The DFT code gives the permittivity and the levels, and our own scripts find the band edges among them.", "caveats": ["This hybrid has no fitted number, but its authors chose r²SCAN as its base by agreement with measured band gaps, and this crystal may have been among those compared."]}, "notes": ["The DFT code calculated the crystal as relaxed in r²SCAN, with no atom moved, in the dielectric-dependent hybrid DD-r²SCANH, which here is r²SCAN with 21.8% exact exchange at every range."], "values": {"band_gap_by_DD-r²SCANH_in_eV": 3.96, "excess_of_the_least_direct_gap_over_the_band_gap_by_DD-r²SCANH_in_eV": 0.05, "electronic_permittivity_by_r²SCAN": 4.58}, "structure": {"cell": {"a": 7.385, "b": 8.078, "c": 8.519, "alpha": 63.18, "beta": 76.7, "gamma": 82.74}, "sites": [["Ag", "2i", 0.3085, 0.164, 0.1635], ["Pd", "1a", 0, 0, 0], ["Pd", "1b", 0, 0, 0.5], ["I", "2i", 0.2588, 0.6448, 0.7632], ["I", "2i", 0.2815, 0.2054, 0.5992], ["I", "2i", 0.3045, 0.7114, 0.2145], ["O", "2i", 0.0817, 0.2222, 0.7703], ["O", "2i", 0.107, 0.861, 0.7236], ["O", "2i", 0.137, 0.2272, 0.438], ["O", "2i", 0.2198, 0.56, 0.0018], ["O", "2i", 0.2724, 0.9329, 0.014], ["O", "2i", 0.3253, 0.4466, 0.5065], ["O", "2i", 0.3319, 0.828, 0.3469], ["O", "2i", 0.4512, 0.3282, 0.8649], ["O", "2i", 0.4781, 0.764, 0.6874]], "relaxed_in": "r²SCAN", "starting_structure": "a measured one from the Crystallography Open Database"}, "notes_on_the_results": {"notes": ["That share is the inverse of the electronic permittivity, which by perturbation theory in r²SCAN is 4.58, the mean of the principal values 4.19, 4.60 and 4.96.", "Band gap in DD-r²SCANH, with spin–orbit coupling: 3.96 eV, indirect, from the zone-boundary point k = (0, 0.5, 0) to the zone-boundary point k = (0.5, 0, 0). The least direct gap is 4.01 eV, at the zone-boundary point k = (0.5, 0, 0). Without the coupling the band gap is 4.02 eV. The change that the coupling makes was found on a coarser k-mesh. Here k is in the reciprocal axes of the conventional cell."]}, "run_times": {"this_calculation": ["r²SCAN DFPT permittivity and Born charges with their ground state (28 atoms, 36 k-points, further k-points of its own for the field's response): 2.2 min on 16 vCPUs (AMD EPYC).", "r²SCAN-based global hybrid single point with band energies (28 atoms, 3×3×3 k-mesh, bands at 8 k-points): 3.8 min on 32 vCPUs (AMD EPYC).", "r²SCAN-based global hybrid single point with band energies (28 atoms, 8 k-points, bands at 5 k-points): 1.9 min on 16 vCPUs (AMD EPYC).", "r²SCAN+SOC single point with band energies (28 atoms, 18 k-points, with a search for the band edges over many further k-points): 25 s on 16 vCPUs (AMD EPYC).", "r²SCAN-based global hybrid+SOC single point with band energies (28 atoms, 8 k-points, bands at 2 k-points): 8.0 min on 32 vCPUs (AMD EPYC).", "Together these used 7.5 vCPU-hours."]}}